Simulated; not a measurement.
{"formula": "Cs2KMnF6", "space_group": "Fm-3m", "property": "the elastic constants, and the bulk, shear and Young's moduli", "method": {"name": "small strains, starting from the crystal as relaxed in PBE", "program": "our DFT code", "run_in": "PBE", "as_run": ["Our DFT code strained the relaxed crystal, in PBE."], "in_general": "The cell is strained slightly along each independent direction, its atoms are relaxed, and the elastic constants are read from the stresses, in the ground state's own method and magnetic order. The moduli are Hill's means for a dense polycrystal at 0 K. They say how a perfect crystal gives at first, and nothing of when it yields or breaks. Our DFT code, VASP or ABINIT gives the forces and stresses, and our own scripts fit the constants to them. Outside our DFT code they also relax the atoms, and they correct VASP's stress for its cutoff."}, "notes": ["Our DFT code strained the relaxed crystal, in PBE."], "caution": "Some of these results are doubtful; see the notes after them.", "structure": {"cell": {"a": 9.202}, "sites": [["Cs", "8c", 0.25, 0.25, 0.25], ["K", "4a", 0, 0, 0], ["Mn", "4b", 0.5, 0.5, 0.5], ["F", "24e", 0.2859, 0, 0]], "relaxed_in": "PBE", "starting_structure": "a calculated one from the Materials Project"}, "values": {"bulk_modulus_in_GPa": null, "shear_modulus_in_GPa": null, "Young's_modulus_in_GPa": null}, "notes_on_the_results": {"notes": ["Stiffness: no reliable result. A strained cell lies 2.8 meV per atom lower than it would if its stress were linear in the strain, so the stresses give no reliable elastic constants. That can happen where a strain lets an open shell's orbitals or spins settle into another state, or where the crystal is near an instability.", "A linear fit to the stresses all the same gives, in GPa, C₁₁ = −12.7, C₁₂ = 52.3, C₄₄ = 13.1 (atoms relaxed under strains of about 1%, averaged over magnetic domains). By those the crystal would be mechanically unstable. These numbers may be far off, and don't count as results."]}, "run_times": {"this_calculation": ["Our DFT code, PBE relaxation in a fixed cell for the elastic constants, 5 runs (10 atoms, 11×11×11 k-mesh, spin-polarised): from 13 s (1 step) to 7.3 min (13 steps) on 16 vCPUs, summing to 18 min.", "Our DFT code, PBE single point for the elastic constants (10 atoms, 11×11×11 k-mesh, spin-polarised): 23 s on 16 vCPUs (AMD EPYC).", "Together these used 4.8 vCPU-hours."]}}